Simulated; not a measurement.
{"formula": "CsSbClF3", "space_group": "I-42m", "property": "surface energy and band edges", "of": {"face": "(1 0 0)", "termination": "2 F, with Sb2Cl at 1.76 Å, half a plane of F at 1.91 Å, half a plane of F at 2.45 Å and Cs4Cl2 at 4.64 Å beneath it as cut"}, "method": {"name": "r²SCAN on a slab, with HSE06 for the band edges that are marked so", "program": "dft", "known_error": "In our tests on ten faces, ionisation energies were on average 0.4 eV off in HSE06 and 0.8 in r²SCAN, and up to 1.1 and 1.7 too low (MgO), and seven faces' affinities 0.3 and 0.4 eV off on average, and up to 0.9 and 1.2; the surface energy is untested."}, "notes": ["The band edges are the crystal's own, and leave out the face's states in the gap.", "The cut isn't flat, but goes round some atoms.", "The cut breaks 13.8 Cs–F (3.13 to 3.60 Å) and 3.5 Cs–Cl (3.58 Å) bonds per nm², for the two new faces together.", "The slab is bare and stoichiometric. A learned potential (PET-OMat) chose its cut and starting positions, from which r²SCAN relaxed it, with its middle held. A reconstruction may have been missed.", "The remaining notes are on the crystal's structure and ground state.", "The gap of a halide in r²SCAN is typically 25 to 35% too narrow, by our tests.", "With spin–orbit coupling a gap in r²SCAN is usually too narrow, so it needn't be nearer the real one than the gap without."], "structure": {"cell": {"a": 9.898, "c": 11.705}, "sites": [["Cs", "4d", 0, 0.5, 0.25], ["Cs", "4e", 0, 0, 0.1964], ["Sb", "8i", 0.2105, 0.2105, 0.459], ["Cl", "8f", 0.2912, 0, 0], ["F", "8i", 0.2209, 0.2209, 0.8148], ["F", "16j", 0.0316, 0.2243, 0.3829]], "relaxed_in": "r²SCAN", "starting_structure": "a measured one from the Crystallography Open Database", "slab": {"atoms": 120, "thickness_A": 24.7, "surface_cell": {"a": 9.9, "b": 11.71, "gamma": 90.0}}}, "values": {"surface_energy_J_per_m2": 0.23, "ionisation_energy_eV": 7.58, "electron_affinity_eV": 3.48, "ionisation_energy_hse06_eV": 8.03, "electron_affinity_hse06_eV": 3.28, "gap_at_face_eV": 3.9, "filled_surface_states_above_valence_top_eV": 0.2, "tensile_surface_stress_averaged_over_directions_N_per_m": 0.0, "outer_atoms_move_out_from_slab_middle_A": {"F": -0.06}}, "ground_state": {"method": "r²SCAN", "program": "dft", "energy_above_hull_meV_per_atom": 0, "magnetic_order": "none"}, "notes_on_the_results": {"notes": ["The values leave out spin–orbit coupling, which takes the crystal's gap from 4.10 to 3.96 eV, and can move both band edges.", "Another cut of this face gives 0.16 J/m²."]}, "run_times": {"this_property": ["The learned potential PET-OMat, first guess at the structure, which DFT may not use (24 atoms): 10 s on 4 vCPUs (AMD EPYC).", "The learned potential PET-OMat, screening and relaxations of candidate slabs, 3 runs (at most 128 atoms): from 2.1 min (1 face) to 10 min (13 faces) on 16 vCPUs, summing to 15 min.", "r²SCAN relaxation in a fixed cell, 12 runs (4 k-points, cell with vacuum): from 41 s (48 atoms, 9 steps) to 4.3 min (144 atoms, 11 steps) on 16 vCPUs (AMD EPYC), summing to 22 min.", "r²SCAN single point, 20 runs: from 15 s (48 atoms, 4 k-points, cell with vacuum) to 2.2 min (120 atoms, 6 k-points, cell with vacuum) on 16 vCPUs, summing to 20 min.", "r²SCAN single point, 3 runs (24 atoms): from 18 s (36 k-points) to 19 s (30 k-points) on 4 vCPUs (AMD EPYC), summing to 55 s.", "r²SCAN single point with band energies, 6 runs (cell with vacuum): from 75 s (72 atoms, 9 k-points, bands at 10 k-points) to 5.6 min (144 atoms, 6 k-points, bands at 12 k-points) on 16 vCPUs (AMD EPYC), summing to 21 min.", "r²SCAN single point with band energies, 2 runs (24 atoms, bands at 1 k-point): 5 s (2×2×2 k-mesh) and 7 s (16 k-points) on 4 vCPUs (AMD EPYC).", "HSE06 single point with band energies (24 atoms, 2×2×2 k-mesh, bands at 1 k-point): 18 s on 16 vCPUs (AMD EPYC).", "HSE06 single point, 5 runs (cell with vacuum): from 88 s (72 atoms, 2 k-points) to 5.1 min (72 atoms, 4 k-points) on 16 vCPUs, summing to 14 min.", "Together these used 25 vCPU-hours.", "These runs were for 6 cuts of its faces together."]}}